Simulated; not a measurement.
{"formula": "FeF2", "space_group": "P4_2/mnm", "property": "the elastic constants, and the bulk, shear and Young's moduli, in a hybrid", "method": {"name": "small strains in a hybrid, starting from the crystal as relaxed in PBE0", "program": "dft", "run_in": "PBE0", "as_run": ["The DFT code strained the relaxed crystal in PBE0. Its stresses aren't corrected for its coarse k-mesh, since r²SCAN may not hold this insulator's state."], "in_general": "The crystal is strained slightly along each independent direction, in the hybrid that relaxed it and its own magnetic order. Each cell's atoms are relaxed on a coarse k-mesh, and r²SCAN's change of stress on a fine one corrects for that, except in a magnetic or correlated insulator, or where a strain nearly closes r²SCAN's gap. The moduli are Hill's means at 0 K. The DFT code relaxes the crystal and each strained cell's atoms, and gives the stresses. Our own scripts combine them and fit the constants."}, "notes": ["The DFT code strained the relaxed crystal in PBE0. Its stresses aren't corrected for its coarse k-mesh, since r²SCAN may not hold this insulator's state."], "values": {"bulk_modulus_in_GPa": 104, "shear_modulus_in_GPa": 35, "Young's_modulus_in_GPa": 95}, "structure": {"cell": {"a": 4.72, "c": 3.31}, "sites": [["Fe", "2a", 0, 0, 0], ["F", "4f", 0.2995, 0.2995, 0]], "relaxed_in": "PBE0", "starting_structure": "a measured one from the Crystallography Open Database"}, "notes_on_the_results": {"notes": ["Elastic constants in GPa (atoms relaxed under strains of about 1%, x along a and y in the plane of a and b): C₁₁ = 123, C₁₂ = 92.8, C₁₃ = 86.6, C₃₃ = 170, C₄₄ = 35.0, C₆₆ = 79.0.", "A polycrystal, by Hill's mean: bulk modulus 104 GPa, shear modulus 35.1 GPa, Young's modulus 94.7 GPa, Poisson's ratio 0.35."]}, "run_times": {"this_calculation": ["PBE0 relaxation in a fixed cell for the elastic constants, 5 runs (6 atoms, 64 k-points, spin-polarised): from 22 s (1 step) to 2.2 min (4 steps) on 16 vCPUs, summing to 7.0 min."]}}